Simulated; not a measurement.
{"formula": "MnGa2F6", "space_group": "C2/c", "property": "infrared spectrum", "method": {"name": "r²SCAN+U (U = 1.7 eV on Mn), from the harmonic vibrations at Γ and the Born charges, with those charges from Berry phases, and with the electronic permittivity in HSE06", "program": "dft", "known_error": "In our tests of r²SCAN on 200 measured infrared and Raman lines of 41 crystals, half of the frequencies were within 1.6% and nine in ten within 7%, soft ones worst, but no intensity was compared with a measurement; none of those tests was on a magnet."}, "notes": ["In our tests HSE06's electronic permittivity was 5% below the measured one in MnO, and 7 to 25% below PBEsol+U's in four oxides.", "By symmetry, the optical modes are 13Ag + 14Bg, seen in Raman spectra alone; and 12Au + 12Bu, seen in infrared spectra alone.", "Only a few kinds of bond are examined in naming a mode's motion, so it may also stretch others.", "The lines are at their harmonic, transverse frequencies. Stability away from Γ wasn't calculated. Intensities are areas, averaged over directions and for a mole of the formula as it's written. A relative one has the largest as 100, and is null where symmetry forbids the line. Brackets give the direction of the field that is absorbed. Only the main shares of the kinetic energy are given.", "The remaining notes are on the crystal's structure and ground state.", "In our tests on five chlorides and bromides, the gap in r²SCAN with a U was up to 1.5 eV too narrow. We have tested no fluoride, whose gap may be several eV too narrow.", "r²SCAN+U can choose the wrong magnetic order, or give one to a crystal that really has none."], "caution": "Some of these results are doubtful; see the notes after them.", "structure": {"cell": {"a": 10.929, "b": 7.982, "c": 6.862, "beta": 116.13}, "sites": [["Mn", "4e", 0, 0.2355, 0.25], ["Ga", "8f", 0.2125, 0.1708, 0.8358], ["F", "8f", 0.0713, 0.2527, 0.5903], ["F", "8f", 0.1428, 0.0415, 0.3032], ["F", "8f", 0.1608, 0.3851, 0.2614]], "relaxed_in": "r²SCAN+U (U = 1.7 eV on Mn)", "starting_structure": "a calculated one from the Alexandria database"}, "values": {"infrared_active_lines": 24, "strongest_line_cm-1": 510, "its_intensity_km_per_mol": 473, "total_intensity_km_per_mol": 2247, "highest_polar_longitudinal_frequency_cm-1": 634, "lines": [{"frequency_cm-1": 17, "symmetry": "Bg", "relative_intensity": null, "raman_active": true, "kinetic_energy": "F 87%", "motion": "turns GaF₃ groups"}, {"frequency_cm-1": 49, "symmetry": "Bu (⊥ b)", "relative_intensity": 4, "raman_active": false, "kinetic_energy": "F 75%, Ga 25%", "motion": "turns GaF₃ groups"}, {"frequency_cm-1": 60, "symmetry": "Ag", "relative_intensity": null, "raman_active": true, "kinetic_energy": "F 67%, Ga 32%", "motion": "shifts GaF₃ groups"}, {"frequency_cm-1": 60, "symmetry": "Au (∥ b)", "relative_intensity": 0, "raman_active": false, "kinetic_energy": "Ga 59%, F 37%", "motion": "shifts GaF₃ groups"}, {"frequency_cm-1": 67, "symmetry": "Bg", "relative_intensity": null, "raman_active": true, "kinetic_energy": "F 57%, Ga 23%, Mn 20%"}, {"frequency_cm-1": 85, "symmetry": "Ag", "relative_intensity": null, "raman_active": true, "kinetic_energy": "Ga 41%, F 34%, Mn 24%", "motion": "shifts GaF₃ groups"}, {"frequency_cm-1": 92, "symmetry": "Au (∥ b)", "relative_intensity": 0, "raman_active": false, "kinetic_energy": "F 67%, Ga 32%"}, {"frequency_cm-1": 101, "symmetry": "Bg", "relative_intensity": null, "raman_active": true, "kinetic_energy": "F 56%, Ga 44%", "motion": "shifts GaF₃ groups"}, {"frequency_cm-1": 105, "symmetry": "Ag", "relative_intensity": null, "raman_active": true, "kinetic_energy": "F 78%, Mn 18%", "motion": "turns GaF₃ groups"}, {"frequency_cm-1": 106, "symmetry": "Bg", "relative_intensity": null, "raman_active": true, "kinetic_energy": "Mn 38%, Ga 31%, F 31%"}, {"frequency_cm-1": 114, "symmetry": "Bu (⊥ b)", "relative_intensity": 0, "raman_active": false, "kinetic_energy": "Ga 43%, F 42%", "motion": "shifts GaF₃ groups"}, {"frequency_cm-1": 119, "symmetry": "Au (∥ b)", "relative_intensity": 5, "raman_active": false, "kinetic_energy": "F 80%, Ga 16%", "motion": "turns GaF₃ groups"}, {"frequency_cm-1": 125, "symmetry": "Bu (⊥ b)", "relative_intensity": 17, "raman_active": false, "kinetic_energy": "F 88%", "motion": "turns GaF₃ groups"}, {"frequency_cm-1": 130, "symmetry": "Bu (⊥ b)", "relative_intensity": 19, "raman_active": false, "kinetic_energy": "F 68%, Mn 25%", "motion": "turns GaF₃ groups"}, {"frequency_cm-1": 134, "symmetry": "Ag", "relative_intensity": null, "raman_active": true, "kinetic_energy": "F 91%"}, {"frequency_cm-1": 139, "symmetry": "Bg", "relative_intensity": null, "raman_active": true, "kinetic_energy": "F 61%, Ga 22%, Mn 16%", "motion": "turns GaF₃ groups"}, {"frequency_cm-1": 142, "symmetry": "Au (∥ b)", "relative_intensity": 6, "raman_active": false, "kinetic_energy": "F 70%, Mn 21%"}, {"frequency_cm-1": 175, "symmetry": "Au (∥ b)", "relative_intensity": 4, "raman_active": false, "kinetic_energy": "F 72%, Ga 27%", "motion": "turns GaF₃ groups"}, {"frequency_cm-1": 179, "symmetry": "Ag", "relative_intensity": null, "raman_active": true, "kinetic_energy": "F 68%, Ga 28%", "motion": "turns GaF₃ groups"}, {"frequency_cm-1": 180, "symmetry": "Bg", "relative_intensity": null, "raman_active": true, "kinetic_energy": "F 89%", "motion": "bends GaF₃ groups"}, {"frequency_cm-1": 189, "symmetry": "Bu (⊥ b)", "relative_intensity": 6, "raman_active": false, "kinetic_energy": "F 90%", "motion": "bends GaF₃ groups"}, {"frequency_cm-1": 200, "symmetry": "Bu (⊥ b)", "relative_intensity": 21, "raman_active": false, "kinetic_energy": "F 71%, Ga 26%", "motion": "bends GaF₃ groups"}, {"frequency_cm-1": 206, "symmetry": "Ag", "relative_intensity": null, "raman_active": true, "kinetic_energy": "Ga 48%, F 42%"}, {"frequency_cm-1": 207, "symmetry": "Bg", "relative_intensity": null, "raman_active": true, "kinetic_energy": "F 62%, Ga 29%", "motion": "shifts GaF₃ groups"}, {"frequency_cm-1": 223, "symmetry": "Au (∥ b)", "relative_intensity": 1, "raman_active": false, "kinetic_energy": "Ga 41%, F 35%, Mn 23%"}, {"frequency_cm-1": 231, "symmetry": "Au (∥ b)", "relative_intensity": 0, "raman_active": false, "kinetic_energy": "F 99%", "motion": "bends GaF₃ groups"}, {"frequency_cm-1": 238, "symmetry": "Ag", "relative_intensity": null, "raman_active": true, "kinetic_energy": "F 89%"}, {"frequency_cm-1": 244, "symmetry": "Au (∥ b)", "relative_intensity": 0, "raman_active": false, "kinetic_energy": "F 75%"}, {"frequency_cm-1": 248, "symmetry": "Bg", "relative_intensity": null, "raman_active": true, "kinetic_energy": "F 92%", "motion": "bends GaF₃ groups"}, {"frequency_cm-1": 252, "symmetry": "Bu (⊥ b)", "relative_intensity": 13, "raman_active": false, "kinetic_energy": "Mn 40%, F 33%, Ga 27%"}, {"frequency_cm-1": 261, "symmetry": "Ag", "relative_intensity": null, "raman_active": true, "kinetic_energy": "F 87%"}, {"frequency_cm-1": 278, "symmetry": "Bu (⊥ b)", "relative_intensity": 26, "raman_active": false, "kinetic_energy": "Mn 51%, F 40%", "motion": "stretches Mn–F"}, {"frequency_cm-1": 287, "symmetry": "Ag", "relative_intensity": null, "raman_active": true, "kinetic_energy": "Ga 38%, F 34%, Mn 27%"}, {"frequency_cm-1": 290, "symmetry": "Bg", "relative_intensity": null, "raman_active": true, "kinetic_energy": "Mn 38%, F 32%, Ga 29%"}, {"frequency_cm-1": 307, "symmetry": "Bg", "relative_intensity": null, "raman_active": true, "kinetic_energy": "Mn 38%, Ga 38%, F 25%", "motion": "stretches Mn–F"}, {"frequency_cm-1": 310, "symmetry": "Au (∥ b)", "relative_intensity": 49, "raman_active": false, "kinetic_energy": "F 71%, Mn 16%", "motion": "stretches Mn–F"}, {"frequency_cm-1": 327, "symmetry": "Ag", "relative_intensity": null, "raman_active": true, "kinetic_energy": "F 56%, Ga 41%", "motion": "bends GaF₃ groups"}, {"frequency_cm-1": 328, "symmetry": "Bu (⊥ b)", "relative_intensity": 16, "raman_active": false, "kinetic_energy": "F 65%, Mn 25%", "motion": "stretches Mn–F"}, {"frequency_cm-1": 346, "symmetry": "Bg", "relative_intensity": null, "raman_active": true, "kinetic_energy": "F 60%, Ga 21%, Mn 19%", "motion": "bends GaF₃ groups"}, {"frequency_cm-1": 504, "symmetry": "Au (∥ b)", "relative_intensity": 10, "raman_active": false, "kinetic_energy": "F 84%, Ga 16%", "motion": "stretches Ga–F"}, {"frequency_cm-1": 504, "symmetry": "Ag", "relative_intensity": null, "raman_active": true, "kinetic_energy": "F 81%, Ga 19%", "motion": "stretches Ga–F antisymmetrically"}, {"frequency_cm-1": 510, "symmetry": "Bu (⊥ b)", "relative_intensity": 100, "raman_active": false, "kinetic_energy": "F 83%, Ga 17%", "motion": "stretches Ga–F antisymmetrically"}, {"frequency_cm-1": 513, "symmetry": "Bg", "relative_intensity": null, "raman_active": true, "kinetic_energy": "F 82%, Ga 18%", "motion": "stretches Ga–F antisymmetrically"}, {"frequency_cm-1": 516, "symmetry": "Ag", "relative_intensity": null, "raman_active": true, "kinetic_energy": "F 87%", "motion": "stretches Ga–F antisymmetrically"}, {"frequency_cm-1": 521, "symmetry": "Bg", "relative_intensity": null, "raman_active": true, "kinetic_energy": "F 84%, Ga 16%", "motion": "stretches Ga–F antisymmetrically"}, {"frequency_cm-1": 522, "symmetry": "Bu (⊥ b)", "relative_intensity": 46, "raman_active": false, "kinetic_energy": "F 82%, Ga 18%", "motion": "stretches Ga–F antisymmetrically"}, {"frequency_cm-1": 541, "symmetry": "Au (∥ b)", "relative_intensity": 17, "raman_active": false, "kinetic_energy": "F 86%", "motion": "stretches Ga–F"}, {"frequency_cm-1": 547, "symmetry": "Bu (⊥ b)", "relative_intensity": 65, "raman_active": false, "kinetic_energy": "F 89%", "motion": "stretches Ga–F"}, {"frequency_cm-1": 589, "symmetry": "Au (∥ b)", "relative_intensity": 47, "raman_active": false, "kinetic_energy": "F 88%", "motion": "stretches Ga–F antisymmetrically"}, {"frequency_cm-1": 611, "symmetry": "Bg", "relative_intensity": null, "raman_active": true, "kinetic_energy": "F 81%, Ga 19%", "motion": "stretches Ga–F symmetrically"}, {"frequency_cm-1": 623, "symmetry": "Ag", "relative_intensity": null, "raman_active": true, "kinetic_energy": "F 85%", "motion": "stretches Ga–F symmetrically"}]}, "ground_state": {"method": "r²SCAN+U", "program": "dft", "energy_above_hull_meV_per_atom": 30, "magnetic_order": "antiferromagnetic"}, "notes_on_the_results": {"notes": ["The Born charges, as means over directions and each element's atoms, are 2.49 for Mn, 2.19 for Ga and −1.14 for F. A line's dipole needn't follow from the mean Born charges, since their principal values run from −2.02 to −0.60 for F.", "The lowest vibration at Γ, at 17 cm⁻¹, is too near zero to tell whether the crystal would distort."]}, "run_times": {"this_property": ["r²SCAN+U finite-difference Γ-point phonons with their ground state (36 atoms, 24 k-points, spin-polarised): 14 min on 16 vCPUs (AMD EPYC).", "r²SCAN+U single point with Berry-phase polarisation, 28 runs (36 atoms, 36 k-points, spin-polarised): 23 to 76 s each on 16 vCPUs, summing to 18 min.", "HSE06 single point (36 atoms, 6 k-points, spin-polarised): 46 s on 16 vCPUs (AMD EPYC).", "HSE06 DFPT permittivity and Born charges with their ground state (36 atoms, 6 k-points, further k-points of its own for the field's response, spin-polarised): 8.8 min on 32 vCPUs (Intel Xeon).", "Together these used 13 vCPU-hours."]}}